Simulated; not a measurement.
{"formula": "Pr2CoTiO6", "space_group": "P2_1/c", "property": "orbital make-up of the electronic states", "method": {"name": "r²SCAN+U (U = 2.3 eV on Co and 1.4 eV on Ti), with Löwdin's projections of the states", "program": "our DFT code", "known_error": "In our tests on eleven compounds of Cr to Ni, VASP's U, which acts on other orbitals than our DFT code's, gave the d states 1 to 9 points more of the valence edge, in one made the lowest empty state another band's, and moved the d states' centre up by up to 0.4 eV and the anion's p down by up to 0.6 in the five where those were compared, while another choice of orbitals often changes a share by 10 to 60% of itself."}, "notes": ["Our DFT code projects the states on free atoms' orbitals, made orthogonal by Löwdin's method, and our own script averages over energy, so counts and shares are approximate.", "A shell's centre is the mean energy of the middle 80% of its filled states, over all its element's atoms, and its marks are the means around their 10% and 90% points. Its count includes its share of the bonds, so a formally empty shell has one too.", "What a shell has below the lowest energy that is counted, as in the 2s bands of N, O and F, is left out, so its count can be short.", "Energies are from the valence-band top, and states are counted down to −12 eV. A shell may have gaps between its marks, so its centre is a mean and needn't be a level. Weight in a distant band can pull a mark far out, and the centre too.", "The U lowers the filled states of the shell that it acts on and raises the empty ones, so these figures depend on its size.", "The shares of the highest filled and the lowest empty state are means over any states that are degenerate with them. Those within 0.3 eV can differ, since a flatter band nearby can outweigh that state.", "The rest of the states lies in shells that aren't named, such as most elements' outer s, or in no orbital, as between the atoms. Most metals' empty p shells aren't projected on, so their neighbours' counts and shares take in part of that weight.", "The d shell of Pr is wide enough to take in part of the neighbours' states, so its weight in the filled states can be too high.", "The remaining notes are on the crystal's structure and ground state.", "Pr is calculated as trivalent, with its 4f electrons held in the core, so their moment and levels are left out. Its PAW file is pslibrary's, regenerated with an added f projector that was set by agreement with VASP.", "Pr's filled 4f level can really lie above the anions' bands, and narrow the gap greatly.", "In our tests on oxides, the gap in r²SCAN with a U missed measured ones by 0.5 eV on average, and was about as often too wide as too narrow.", "r²SCAN+U can choose the wrong magnetic order, or give one to a crystal that really has none."], "caution": "The crystal's structure or ground state is in some doubt; see the notes after the results.", "values": {"filled_shells": {"Pr 5d": {"electrons_per_atom": 1.2, "centre_eV": -3.35, "lower_mark_eV": -4.9, "upper_mark_eV": -1.6}, "Co 3d": {"electrons_per_atom": 7.2, "centre_eV": -2.53, "lower_mark_eV": -5.1, "upper_mark_eV": -0.2}, "Ti 3d": {"electrons_per_atom": 1.9, "centre_eV": -3.69, "lower_mark_eV": -5.0, "upper_mark_eV": -1.8}, "O 2p": {"electrons_per_atom": 5.0, "centre_eV": -2.77, "lower_mark_eV": -4.7, "upper_mark_eV": -1.1}}, "shares_within_0.3_eV_of_the_valence_band_top_percent": {"Co 3d": 63, "O 2p": 33, "Pr 5d": 1, "Ti 3d": 1, "the rest": 1}, "shares_within_0.3_eV_of_the_conduction_band_bottom_percent": {"Ti 3d": 62, "Co 3d": 18, "O 2p": 10, "Pr 5d": 8, "the rest": 3}, "shares_of_the_highest_filled_state_percent": {"Co 3d": 60, "O 2p": 37, "Pr 5d": 1, "Ti 3d": 1, "the rest": 1}, "shares_of_the_lowest_empty_state_percent": {"Ti 3d": 56, "Co 3d": 21, "Pr 5d": 12, "O 2p": 8, "the rest": 3}}, "structure": {"cell": {"a": 5.504, "b": 5.671, "c": 9.573, "beta": 125.03}, "sites": [["Pr", "4e", 0.2369, 0.0529, 0.7493], ["Co", "2a", 0, 0, 0], ["Ti", "2d", 0.5, 0, 0.5], ["O", "4e", 0.1707, 0.1983, 0.4555], ["O", "4e", 0.2554, 0.7163, 0.4516], ["O", "4e", 0.3459, 0.0251, 0.2583]], "relaxed_in": "r²SCAN+U (U = 2.3 eV on Co and 1.4 eV on Ti)", "starting_structure": "a calculated one from the Open Quantum Materials Database"}, "ground_state": {"method": "r²SCAN+U", "program": "our DFT code", "energy_above_hull_meV_per_atom": 0, "magnetic_order_without_4f_moments": "antiferromagnetic"}, "notes_on_the_results": {"notes": ["The remaining notes are on the crystal's structure and ground state.", "The electrons with a U may settle in several states, and this is the lowest that a search found in this cell."]}, "run_times": {"this_property": ["Our DFT code, r²SCAN+U single point with density of states (40 atoms, 45 k-points, 360-point k-mesh for the density of states, spin-polarised): 4.3 min on 16 vCPUs (AMD EPYC)."]}}